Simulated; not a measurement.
{"formula": "Cu5Au6Si", "space_group": "Immm", "property": "plasma frequency and Fermi velocity", "method": {"name": "r²SCAN", "program": "The DFT code and BoltzTraP2 26.3.1", "known_error": "In our tests on 28 metals, its plasma frequencies missed the measured ones by 13% in the median and were mostly too high, most of all in the magnets Fe and FeSn, at 1.7 and 2.6 times the measured."}, "notes": ["BoltzTraP2 interpolated the bands from 3306 irreducible k-points. The sums over the Fermi surface are at 300 K, without spin–orbit coupling. The plasma frequency is Drude's, unscreened. All electrons are taken to have one mean free path λ, which isn't calculated. Correlations that make electrons heavier are left out."], "values": {"plasma_frequency_eV": 6.76, "rms_fermi_velocity_1e5_m_per_s": 9.53, "resistivity_times_mean_free_path_1e-16_ohm_m2": 10.6, "lowest_plasma_frequency_eV": 6.29, "highest_plasma_frequency_eV": 7.02, "resistivity_times_mean_free_path_along_best_axis_1e-16_ohm_m2": 9.85, "resistivity_times_mean_free_path_along_worst_axis_1e-16_ohm_m2": 12.4}, "structure": {"cell": {"a": 4.282, "b": 6.427, "c": 12.815}, "sites": [["Cu", "2a", 0, 0, 0], ["Cu", "4i", 0, 0, 0.3218], ["Cu", "4j", 0.5, 0, 0.1662], ["Au", "4h", 0, 0.2413, 0.5], ["Au", "8l", 0, 0.2559, 0.163], ["Si", "2d", 0.5, 0, 0.5]], "relaxed_in": "r²SCAN", "starting_structure": "a calculated one from the Alexandria database"}, "ground_state": {"method": "r²SCAN", "program": "dft", "energy_above_hull_meV_per_atom": 48, "magnetic_order": "none"}, "notes_on_the_results": {"notes": ["The plasma frequency is 7.02 eV along b, 6.94 along a and 6.29 along c, with a root mean square of 6.76. On their own k-mesh, these sums have 0.28 states per eV and atom at the Fermi level.", "The resistivity times λ is 9.85 × 10⁻¹⁶ Ω m² along a, 9.94 along b and 12.4 along c, with a harmonic mean of 10.6."]}, "run_times": {"this_property": ["r²SCAN single point with band energies, 14 runs (12 atoms, 243 k-points): from 12 s (bands at 77 k-points) to 34 s (bands at 661 k-points) on 16 vCPUs, summing to 5.5 min.", "BoltzTraP2, band interpolation and Boltzmann transport, 4 runs (12 atoms, 7 bands): from 15 s (77 irreducible k-points) to 18 s (1,331 irreducible k-points) on 4 vCPUs (Intel Xeon), summing to 63 s.", "BoltzTraP2, band interpolation and Boltzmann transport (12 atoms, 7 bands, 3,306 irreducible k-points): 88 s on 32 vCPUs (AMD EPYC).", "Together these used 2.3 vCPU-hours."]}}